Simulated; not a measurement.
{"formula": "C14H10IN3O2", "space_group": "P-1", "property": "Bader charges", "method": {"name": "r²SCAN+rVV10, with Bader's analysis of the density", "program": "our DFT code", "known_error": "In our tests on over 100 crystals, our DFT code's and VASP's mean charges of an element differed by 0.01 e in the median, and by about 0.3 e at most, in perchlorates, where our DFT code's match a calculation with all the electrons."}, "notes": ["Sites are numbered by element in the order of the structure's list, and are given only where an element's atoms differ by 0.05 e or more.", "A Bader charge is not an oxidation state: in a salt it's usually smaller, and in an alloy it also counts how the atoms share the space.", "Our own script averages the atoms' charges, and gives any maximum of the density on a bond between two like atoms of a non-metal or metalloid to those atoms.", "The values leave out spin–orbit coupling.", "The remaining notes are on the crystal's structure and ground state.", "In a crystal of molecules, the gap in r²SCAN+rVV10 was typically 35 to 45% narrower than by G₀W₀ in our tests."], "values": {"mean_charges_e": {"C": 0.09, "H": 0.09, "O": -0.5, "N": -0.43, "I": 0.13}, "charges_of_unlike_sites_e": {"C1": -0.03, "C2": 0.02, "C3": 0.68, "C4": -0.03, "C5": -0.27, "C6": 0.01, "C7": 0.01, "C8": -0.04, "C9": 0.01, "C10": 0.22, "C11": -0.04, "C12": 0.03, "C13": 0.69, "C14": 0.02, "H1": 0.08, "H2": 0.08, "H3": 0.11, "H4": 0.1, "H5": 0.08, "H6": 0.08, "H7": 0.05, "H8": 0.1, "H9": 0.06, "H10": 0.13, "N1": -0.83, "N2": 0.37, "N3": -0.82}, "mean_basin_volumes_Å3": {"C": 10.1, "H": 6.2, "O": 17.5, "N": 12.5, "I": 44.1}}, "structure": {"cell": {"a": 7.084, "b": 7.223, "c": 13.669, "alpha": 97.86, "beta": 99.88, "gamma": 106.98}, "sites": [["C", "2i", 0.0355, 0.0753, 0.2578], ["C", "2i", 0.0416, 0.2134, 0.1943], ["C", "2i", 0.0787, 0.8498, 0.9087], ["C", "2i", 0.147, 0.1283, 0.3565], ["C", "2i", 0.1663, 0.4089, 0.2346], ["C", "2i", 0.2058, 0.5455, 0.6292], ["C", "2i", 0.2149, 0.4217, 0.6974], ["C", "2i", 0.2671, 0.3242, 0.3949], ["C", "2i", 0.2769, 0.4651, 0.3344], ["C", "2i", 0.313, 0.7458, 0.6617], ["C", "2i", 0.3285, 0.4976, 0.7958], ["C", "2i", 0.4302, 0.8255, 0.7586], ["C", "2i", 0.4383, 0.2297, 0.0705], ["C", "2i", 0.4395, 0.6994, 0.8269], ["H", "2i", 0.0589, 0.0754, 0.7748], ["H", "2i", 0.0548, 0.7465, 0.9602], ["H", "2i", 0.1167, 0.4885, 0.5528], ["H", "2i", 0.1441, 0.0193, 0.4038], ["H", "2i", 0.1324, 0.2657, 0.6729], ["H", "2i", 0.3335, 0.3997, 0.8491], ["H", "2i", 0.3548, 0.3664, 0.4724], ["H", "2i", 0.3702, 0.6172, 0.3643], ["H", "2i", 0.4549, 0.3331, 0.0186], ["H", "2i", 0.4892, 0.0179, 0.2191], ["O", "2i", 0.2047, 0.7993, 0.5025], ["O", "2i", 0.3832, 0.0544, 0.6194], ["N", "2i", 0.212, 0.0226, 0.9394], ["N", "2i", 0.3, 0.8761, 0.5897], ["N", "2i", 0.3113, 0.0539, 0.0396], ["I", "2i", 0.1959, 0.6325, 0.1481]], "relaxed_in": "r²SCAN+rVV10", "starting_structure": "a measured one from the Crystallography Open Database"}, "ground_state": {"method": "r²SCAN+rVV10", "program": "our DFT code", "energy_above_hull_meV_per_atom": 423, "magnetic_order": "none"}, "run_times": {"this_property": ["Our DFT code, r²SCAN+rVV10 single point with Bader charges (60 atoms, 80 k-points): 78 s on 16 vCPUs (Intel Xeon)."]}}